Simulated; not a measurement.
{"fragment": "Ru(cyclo[C(CHCH3)CHCHCHCH])", "formula": "RuC7H8", "face": "CsCl-type RuSi(110)", "about": "Part of a network of reactions for the thermal atomic layer deposition of RuSi on itself. The slab was cut from the crystal at rev-vdW-DF2's lattice (a = 2.931 Å), and is 6.3 Å thick, with its lowest 50% of atoms held and Ru and Si outermost. In rev-vdW-DF2 it had the lowest surface energy of 8 endings of 5 low-index faces that aren't polar, each in its smallest cell, at chemical potentials midway between those of the film's equilibria with its two neighbouring solids. In rev-vdW-DF2's tests of this slab with Cl, CO and an adatom, a finer k-mesh than the energies' moved an energy of adsorption by up to 0.03 eV (1.5%), a wider cell (where the site was the same) by 0.02 eV (1.1%), and more held layers by 0.04 eV (2.2%), where the percentages are of those energies' mean size. The film is taken to be this form of the crystal, though it may grow in another, or be amorphous.", "method": "Plane-wave PAW DFT. rev-vdW-DF2 made the structures and vibrations, from starts that learned potentials proposed, and r²SCAN+rVV10, optB88-vdW and RPBE are single points on those structures. optB88-vdW is close kin to rev-vdW-DF2, so their agreement shows little, and RPBE has no dispersion, so it binds large fragments too weakly. A star marks what is adsorbed. Each fragment is alone in its cell on a clean face, where a film that grows is crowded and rough. Energies are electronic, with no zero-point energy unless they say so. The slab is Ru32Si32, with its lowest 32 atoms held, in a cell of 0.97 nm² by 22.5 Å, with a dipole correction. Its k-mesh is 2×2 shifted for structures and 3×3 for energies, which are extrapolated from a Gaussian smearing of 0.2 eV. Each energy had a search for lower electronic states. rev-vdW-DF2's also tested for a magnet, and the other methods have spin only where it found one. Free molecules and solids were relaxed in rev-vdW-DF2 too, in cells and meshes of their own, and each method has one cutoff for them and the slab. Atoms count as bonded within 1.22 times the sum of their covalent radii plus 0.1 Å, and hollows of different stacking aren't told apart. Wavenumbers are with the slab held still, so by the reduced mass the stretch of a bond to one of its atoms is too low, by up to about half where that atom is much the lighter.", "search": "The learned potential PET-MAD relaxed 112 starts, which were made by docking it at random sites. It then tried 96 changes to the lowest. Another learned potential relaxed 144 more starts. DFT relaxed 5 of the proposed structures.", "known_errors": ["Against 9 binding energies of H, O and small molecules on Ru, Rh and Ir, derived from measurements, the mean absolute error was 0.33 eV (29% of the mean size) in rev-vdW-DF2, 0.49 (43%) in r²SCAN+rVV10, 0.33 (29%) in optB88-vdW and 0.29 (25%) in RPBE. In rev-vdW-DF2, all of them were too strong. RPBE's error is mostly that of NH₃ and two alkanes, which it binds too weakly or not at all. In rev-vdW-DF2, 7 differences between them of over 0.2 eV (0.61 on average) were 25% off, and 100% had the right sign. So rev-vdW-DF2 missed our pass mark (0.2 eV and 25%, with differences under 50% off and 85% right in sign). Trends between faces are barely tested. No measured case had a halogen, a precursor or a large ligand, or was on Mo or a compound.", "In all 26 whole reactions that were checked against tabulated enthalpies (of metal halides, carbonyls and RuO₄), all four methods put the way from the gaseous precursor to the film too far uphill, by a mean 1.6 to 1.9 eV a molecule (47% to 57% of the mean size). Their spread doesn't show this error, and how it's shared among the steps is unknown.", "A random 75 early fragments were searched again, about three times as hard and from another seed. In rev-vdW-DF2 that found a state over 0.1 eV lower (3% of a mean formation energy) in 6 of them, by at most 0.8 eV. The larger ones among them had had about 50 to 65 starts on PET-MAD, where later ones have 112."], "first_starts_that_became_something_else_on_PET-MAD": {"Ru(cyclo[CCHCH(CHCH3)CHCH])*": 1, "Ru([CH3][CH][C]1[CH][CH]2[CH][CH]12)*": 1}, "formation_energy_eV": {"reaction": "Ru(solid) + 7 CH4(g) → Ru(cyclo[C(CHCH3)CHCHCHCH])* + 10 H2(g)", "rev-vdW-DF2": 7.0, "r²SCAN+rVV10": 7.77, "optB88-vdW": 6.99, "RPBE": 9.03, "range": "2.04 eV, 27% of their mean size (0.78 eV without RPBE)", "signs": "agree"}, "in_rev-vdW-DF2": {"bonded": "Ru to 2 Ru and 2 Si; C to 1 Ru", "bonds_to_the_slab_Å": {"Ru1–Si(s)": [2.41, 2.42], "Ru1–Ru(s)": [2.43, 3.03], "C6–Ru(s)": [2.35]}, "own_bonds_Å": {"C2–C6": 1.52, "Ru1–C8": 2.25, "C6–C8": 1.45, "Ru1–C9": 2.21, "C8–C9": 1.45, "Ru1–C11": 2.21, "C9–C11": 1.43, "Ru1–C13": 2.21, "C11–C13": 1.43, "Ru1–C15": 2.2, "C8–C15": 1.45, "C13–C15": 1.43}, "bader_charge_e": -0.21, "bader_charges_e": {"Ru1": 0.05, "C2": 0.02, "C6": -0.1, "C8": -0.06, "C9": -0.11, "C11": -0.09, "C13": -0.09, "C15": -0.11}, "work_function_eV": {"clean": 5.14, "with_it": 3.98}, "d_band_centre_of_the_bonded_atoms_when_clean_eV": -1.33, "largest_move_of_a_slab_atom_Å": 0.24, "wavenumbers_cm-1": "57 70 92 129 153 158 194 225 281 291 345 353 430 460 550 619 649 790 800 821 859 880 884 924 969 1008 1024 1038 1046 1074 1184 1232 1288 1337 1352 1368 1381 1426 1432 1449 2894 2956 2974 2991 3119 3132 3141 3152", "poses_and_their_eV_above_it_on_the_structures_mesh": [["Ru to 2 Ru and 2 Si; C to 1 Ru", 0.0], ["Ru to 2 Ru and 2 Si; C to 1 Ru", 0.03], ["Ru to 2 Ru and 2 Si; C to 1 Ru", 0.11], ["Ru to 2 Ru and 2 Si", 0.16]], "structure_Å": "Ru1 0.00 0.00 1.66; C2 -2.84 3.17 2.92; H3 -1.97 3.81 2.75; H4 -3.00 3.09 4.01; H5 -3.72 3.69 2.50; C6 -2.68 1.78 2.32; H7 -3.62 1.21 2.42; C8 -1.59 1.02 2.89; C9 -0.27 1.51 3.25; H10 0.07 2.54 3.15; C11 0.50 0.43 3.78; H12 1.53 0.49 4.14; C13 -0.30 -0.76 3.72; H14 0.00 -1.75 4.03; C15 -1.56 -0.40 3.15; H16 -2.40 -1.08 2.97; Si(s) 0.55 1.70 0.03; Si(s) -1.38 -1.04 -0.01; Ru(s) -2.09 1.50 0.06; Ru(s) 1.34 -0.91 -0.14"}, "run_times": ["a search for a fragment's poses with the learned potential PET-MAD (80 atoms): 445 s on 16 vCPUs (AMD EPYC).", "relaxations with a learned potential, and not DFT (80 atoms): 25 s on one shared H100.", "rev-vdW-DF2 relaxation of a slab, 6 runs (64 to 80 atoms): 22 to 812 s each on 16 vCPUs (AMD EPYC, Intel Xeon).", "rev-vdW-DF2 single point on a slab, with a search for lower electronic states, 3 runs (64 to 80 atoms): 13 to 216 s each on 16 vCPUs (AMD EPYC).", "r²SCAN+rVV10 single point on a slab, with a search for lower electronic states, 2 runs (64 to 80 atoms): 57 to 160 s each on 16 vCPUs (AMD EPYC).", "optB88-vdW single point on a slab, with a search for lower electronic states, 2 runs (64 to 80 atoms): 25 to 31 s each on 16 vCPUs (AMD EPYC).", "RPBE single point on a slab, with a search for lower electronic states, 2 runs (64 to 80 atoms): 15 to 27 s each on 16 vCPUs (AMD EPYC).", "rev-vdW-DF2 force constants of an adsorbate by finite differences in the DFT code, 3 runs (80 atoms): 253 to 380 s each on 16 vCPUs (AMD EPYC)."]}